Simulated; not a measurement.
{"formula": "CuAsO4", "space_group": "C2/m", "property": "phonon spectrum", "method": {"name": "harmonic phonons by finite displacements in r²SCAN+rVV10", "program": "The DFT code for the forces and phonopy 4.13 for the interpolation, with our own scripts for the force constants and sums", "known_error": "In our tests of r²SCAN on insulators without moments, the highest optical frequency at Γ, without any longitudinal shift, was typically 1.3% from the measured one (91 crystals) and the entropy at 298 K 1.2% (62), with nine in ten within about 6 and 4%, but one soft polar mode was 30% too low."}, "notes": ["The force constants are from frozen waves at 14 distinct wavevectors, on a superlattice that is at least 10 Å across.", "The LO–TO splitting is from Born charges and ε∞ found by perturbation theory with r²SCAN.", "The optical frequencies at Γ are without the shift of the longitudinal modes.", "The sums over the modes are given whether or not the crystal survives to each temperature, and leave out anharmonicity and thermal expansion.", "An instability between the calculated wavevectors could be missed, as could a weak one to a uniform strain.", "The Debye temperature is that of a Debye spectrum with the same mean frequency, and can lie far from the usual one, which rests on the sound waves.", "The dispersion's lines are in the reciprocal axes of the conventional cell, and run from Γ up to the wave that doubles the primitive cell. A point with * is interpolated, which is least sure for the lowest branches, and can make a real mode imaginary. At ζ = 0 the longitudinal modes have their shift for that direction.", "Wavevectors q are in the reciprocal axes of the conventional cell.", "The remaining notes are on the crystal's structure and ground state.", "In our tests on oxides and fluorides of Cu or Ag that is beyond divalent, the gap in r²SCAN+rVV10 was typically 45 to 65% narrower than HSE06's, which may itself be too wide."], "caution": "Some of these results are doubtful; see the notes after them.", "values": {"has_imaginary_modes": false, "highest_frequency_cm-1": 755, "optical_frequencies_at_gamma_cm-1": [144, 189, 211, 279, 343, 416, 437, 463, 531, 575, 663, 671, 713, 721, 744], "highest_longitudinal_frequency_at_gamma_cm-1": 752, "frequencies_at_zone_boundary_cm-1": {"q = (1, 0, 0)": [22, 66, 84, 144, 194, 229, 284, 372, 388, 431, 441, 540, 573, 686, 697, 716, 728, 733], "q = (1, 0, 1/2)": [52, 58, 139, 143, 189, 197, 297, 357, 440, 446, 454, 520, 603, 687, 703, 707, 709, 755], "q = (0, 0, 1/2)": [69, 94, 125, 141, 178, 195, 326, 361, 443, 462, 477, 511, 602, 655, 707, 716, 721, 753], "q = (1/2, 1/2, 1/2)": [140, 182, 204, 287, 300, 315, 344, 345, 436, 470, 538, 555, 618, 660, 681, 685, 689, 737], "q = (1/2, 1/2, 0)": [148, 176, 221, 249, 304, 330, 344, 368, 422, 474, 552, 576, 590, 627, 643, 687, 736, 737]}, "dispersion_cm-1": {"(ζ, 0, 0)": {"ζ = 0": [0, 0, 0, 154, 189, 211, 280, 347, 416, 445, 463, 531, 575, 671, 709, 713, 722, 744], "ζ = 1/4*": [8, 25, 34, 152, 189, 213, 281, 349, 413, 443, 460, 532, 575, 672, 708, 714, 723, 743], "ζ = 1/2": [15, 47, 61, 148, 191, 220, 282, 356, 405, 439, 452, 536, 574, 676, 705, 714, 724, 740], "ζ = 3/4*": [20, 61, 79, 144, 193, 226, 283, 365, 395, 433, 444, 539, 573, 682, 701, 715, 726, 736], "ζ = 1": [22, 66, 84, 144, 194, 229, 284, 372, 388, 431, 441, 540, 573, 686, 697, 716, 728, 733]}, "(0, ζ, 0)": {"ζ = 0": [0, 0, 0, 144, 189, 211, 279, 343, 416, 437, 463, 575, 622, 663, 671, 721, 744, 750], "ζ = 1/4*": [66, 158, 172, 245, 253, 294, 331, 347, 380, 398, 557, 582, 612, 637, 658, 686, 740, 749], "ζ = 1/2": [144, 179, 221, 249, 310, 320, 345, 369, 423, 474, 550, 581, 585, 629, 642, 687, 736, 737], "ζ = 3/4*": [100, 150, 173, 245, 259, 307, 349, 358, 374, 383, 540, 581, 631, 649, 660, 685, 727, 741], "ζ = 1": [22, 66, 84, 144, 194, 229, 284, 372, 388, 431, 441, 540, 573, 686, 697, 716, 728, 733]}, "(0, 0, ζ)": {"ζ = 0": [0, 0, 0, 144, 189, 211, 279, 416, 437, 463, 485, 531, 575, 671, 674, 713, 744, 753], "ζ = 1/8*": [25, 36, 40, 133, 185, 229, 274, 411, 437, 463, 485, 527, 580, 664, 683, 712, 742, 753], "ζ = 1/4*": [47, 71, 76, 125, 174, 248, 272, 398, 438, 463, 483, 519, 590, 659, 695, 710, 736, 754], "ζ = 3/8*": [63, 93, 103, 147, 158, 224, 305, 378, 441, 462, 480, 514, 599, 656, 707, 708, 728, 754], "ζ = 1/2": [69, 94, 125, 141, 178, 195, 326, 361, 443, 462, 477, 511, 602, 655, 707, 716, 721, 753]}}, "density_of_states": {"bin_width_cm-1": 40, "percent_of_modes": [0, 3, 3, 6, 5, 5, 6, 5, 7, 6, 6, 3, 1, 4, 6, 6, 8, 9, 9]}, "mean_frequency_cm-1": 436, "mean_frequency_by_element_cm-1": {"Cu": 283, "As": 291, "O": 511}, "debye_temperature_of_the_mean_frequency_K": 837, "widest_gap_cm-1": 0, "zero_point_energy_meV_per_atom": 81.1, "vibrational_free_energy_meV_per_atom": {"50 K": 81, "100 K": 80, "200 K": 73, "298 K": 61, "600 K": -11, "1000 K": -159}, "vibrational_entropy_J_per_K_mol_atoms": {"50 K": 0.9, "100 K": 3.3, "200 K": 9.4, "298 K": 15.3, "600 K": 29.4, "1000 K": 41.3}, "isochoric_heat_capacity_J_per_K_mol_atoms": {"50 K": 1.9, "100 K": 5.6, "200 K": 12.5, "298 K": 17.1, "600 K": 22.4, "1000 K": 24.0}, "isochoric_specific_heat_at_298_K_J_per_g_K": 0.507, "mean_on_site_force_constant_N_per_m": {"Cu": 439, "As": 508, "O": 279}, "rms_displacement_along_one_axis_at_298_K_Å": {"Cu": 0.08, "As": 0.069, "O": 0.083}, "rms_displacement_along_one_axis_at_0_K_Å": {"Cu": 0.039, "As": 0.034, "O": 0.052}, "rms_displacement_by_axis_at_298_K_Å": {"Cu": {"a": 0.1, "b": 0.056, "c": 0.057}, "As": {"a": 0.079, "b": 0.05, "c": 0.06}, "O": {"a": 0.093, "b": 0.066, "c": 0.076}}}, "structure": {"cell": {"a": 9.242, "b": 2.711, "c": 5.917, "beta": 122.2}, "sites": [["Cu", "2a", 0, 0, 0], ["As", "2d", 0, 0.5, 0.5], ["O", "4i", 0.1514, 0, 0.586], ["O", "4i", 0.4394, 0, 0.1384]], "relaxed_in": "r²SCAN+rVV10", "starting_structure": "a calculated one from the Alexandria database"}, "ground_state": {"method": "r²SCAN+rVV10", "program": "dft", "energy_above_hull_meV_per_atom": 95, "magnetic_order": "none"}, "notes_on_the_results": {"notes": ["The zone's boundary is listed only where a wave doubles the cell. The softest mode there has 35% of its kinetic energy on As, 34% on Cu and 31% on O, and moves the atoms mostly along b.", "The spectrum has no gap wider than 6 cm⁻¹.", "The displacements are rough, since they rest on long waves that slide layers, chains or molecules past one another.", "The remaining notes are on the crystal's structure and ground state.", "Another structure of this formula, one built by analogy with a form of AuAsO₄, in space group C2/c, lies 16 meV per atom below the crystal."]}, "run_times": {"this_property": ["r²SCAN+rVV10 single point (6 atoms, 960 k-points): 15 s on 4 vCPUs (AMD EPYC).", "r²SCAN+rVV10 single point, 115 runs: from 6 s (6 atoms, 960 k-points) to 47 s (24 atoms, 240 k-points) on 16 vCPUs, summing to 49 min.", "r²SCAN DFPT permittivity and Born charges with their ground state (6 atoms, 400 k-points, further k-points of its own for the field's response): 12 s on 16 vCPUs (AMD EPYC).", "phonopy, phonon spectrum and thermal properties from given force constants (6 atoms): 4 s on 4 vCPUs (AMD EPYC).", "phonopy, phonon density of states from given force constants (6 atoms): 2 s on 4 vCPUs (AMD EPYC).", "phonopy, phonon dispersion from given force constants (6 atoms): 2 s on 4 vCPUs (AMD EPYC).", "Together these used 13 vCPU-hours."]}}